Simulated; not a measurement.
{"formula": "HfS2", "space_group": "P2_1/m", "property": "Seebeck coefficient against doping and temperature", "of": {"carriers": "electrons"}, "method": {"name": "Boltzmann equation at a constant relaxation time, on r²SCAN's bands with spin–orbit coupling", "program": "The DFT code and BoltzTraP2 26.3.1", "known_error": "In our only tests with gaps over 1 eV in r²SCAN, on three oxides and TiCoSb, whose gaps reach 2.2 eV, it fell short of all 14 measured coefficients, typically by a third."}, "notes": ["BoltzTraP2 interpolated the bands from 587 k-points that symmetry leaves distinct, and misses further points near the edges by about 1 meV.", "Each mass is that of one parabolic band with as many electrons and the same conductivity or Seebeck coefficient.", "The values without an axis are for grains of all orientations side by side. In so low a symmetry the axes are the conductivity's principal ones, which are found anew at each doping and temperature.", "While one sign of carrier conducts, the coefficient depends on how the relaxation time changes with energy, and not on its length. The second set of values has scattering in proportion to the density of states, which in doped crystals missed measurements by more, nearly always falling short, and sometimes had the wrong sign.", "Doping only moves the Fermi level in the static crystal's bands, which is crude at 10²¹ per cm³. Phonon drag and polarons are left out, and whether the crystal can be so doped or so heated isn't calculated.", "The remaining notes are on the crystal's structure and ground state.", "The gap in r²SCAN is typically 20 to 30% too narrow, by our tests."], "structure": {"cell": {"a": 5.064, "b": 3.813, "c": 6.559, "beta": 107.84}, "sites": [["Hf", "2e", 0.1412, 0.25, 0.274], ["S", "2e", 0.7253, 0.25, 0.4321], ["S", "2e", 0.7335, 0.25, 0.9334]], "relaxed_in": "r²SCAN", "starting_structure": "a calculated one from the Alexandria database"}, "values": {"net_doping_per_cm3": [1e+18, 1e+19, 1e+20, 1e+21], "seebeck_coefficient_microvolt_per_K": {"300 K": [-434, -241, -85, -53], "600 K": [-538, -343, -171, -95], "900 K": [-630, -434, -252, -134]}, "seebeck_coefficient_with_scattering_by_density_of_states_microvolt_per_K": {"300 K": [-383, -194, -49, 23], "600 K": [-470, -274, -93, 36], "900 K": [-531, -334, -144, 7]}, "seebeck_coefficient_by_axis_microvolt_per_K": {"best conducting": {"300 K": [-432, -239, -82, -44], "600 K": [-530, -334, -160, -83], "900 K": [-615, -418, -236, -120]}, "second": {"300 K": [-441, -248, -96, -68], "600 K": [-564, -369, -202, -121], "900 K": [-674, -479, -298, -171]}, "third": {"300 K": [-436, -243, -91, -62], "600 K": [-556, -362, -196, -102], "900 K": [-654, -458, -276, -136]}}, "conductivity_over_relaxation_time_1e18_per_ohm_m_s": {"300 K": [0.063, 0.63, 5.7, 34], "600 K": [0.056, 0.55, 5.0, 30], "900 K": [0.043, 0.42, 3.9, 26]}, "conductivity_over_relaxation_time_by_axis_1e18_per_ohm_m_s": {"best conducting": {"300 K": [0.14, 1.4, 13, 59], "600 K": [0.12, 1.2, 11, 54], "900 K": [0.089, 0.88, 7.9, 46]}, "second": {"300 K": [0.023, 0.23, 2.3, 22], "600 K": [0.023, 0.23, 2.3, 19], "900 K": [0.021, 0.21, 2.0, 17]}, "third": {"300 K": [0.023, 0.23, 2.2, 20], "600 K": [0.022, 0.21, 2.1, 17], "900 K": [0.018, 0.18, 1.8, 14]}}, "undoped_seebeck_coefficient_microvolt_per_K": {"900 K": -199}, "undoped_seebeck_coefficient_with_scattering_by_density_of_states_microvolt_per_K": {"900 K": -630}, "undoped_seebeck_coefficient_by_axis_microvolt_per_K": {"best conducting": {"900 K": -537}, "second": {"900 K": 305}, "third": {"900 K": 49}}, "undoped_conductivity_over_relaxation_time_1e18_per_ohm_m_s": {"900 K": 0.00095}, "undoped_conductivity_over_relaxation_time_by_axis_1e18_per_ohm_m_s": {"best conducting": {"900 K": 0.0016}, "second": {"900 K": 0.00078}, "third": {"900 K": 0.00052}}, "undoped_carriers_of_each_sign_per_cm3": {"900 K": 1.4e+16}, "fermi_level_above_the_conduction_band_bottom_eV": {"300 K": [-0.07, 0.0, 0.11, 0.32], "600 K": [-0.19, -0.07, 0.08, 0.29], "900 K": [-0.36, -0.18, 0.01, 0.25]}, "conductivity_mass_in_electron_masses": {"300 K": [0.45, 0.45, 0.49, 0.84], "600 K": [0.51, 0.51, 0.56, 0.95], "900 K": [0.66, 0.67, 0.72, 1.1]}, "seebeck_mass_in_electron_masses": {"300 K": [0.63, 0.63, 0.64, 1.8], "600 K": [0.71, 0.71, 0.8, 1.7], "900 K": [0.96, 0.97, 1.1, 1.7]}, "highest_power_factor_over_relaxation_time_1e10_W_per_m_K2_s": {"300 K": 9.3, "600 K": 27, "900 K": 46}, "doping_at_that_power_factor_per_cm3": {"300 K": 1e+21, "600 K": 1e+21, "900 K": 1e+21}, "seebeck_coefficient_at_that_power_factor_microvolt_per_K": {"300 K": -53, "600 K": -95, "900 K": -134}, "with_a_coefficient_of_at_least_100_microvolt_per_K": {"highest_power_factor_over_relaxation_time_1e10_W_per_m_K2_s": {"300 K": 4.6, "600 K": 26}, "doping_at_that_power_factor_per_cm3": {"300 K": 4e+19, "600 K": 8e+20}, "seebeck_coefficient_at_that_power_factor_microvolt_per_K": {"300 K": -135, "600 K": -101}}, "gap_of_these_bands_eV": 1.47}, "ground_state": {"method": "r²SCAN", "program": "dft", "energy_above_hull_meV_per_atom": 80, "magnetic_order": "none"}, "notes_on_the_results": {"notes": ["The bands have a gap of 1.47 eV, against a gap of 1.46 eV without spin–orbit coupling.", "Within 0.3 eV of their bottom, the conduction bands have minima at the zone-boundary point k = (0.5, 0, 0) (one valley) and at a point near k = (0.2, 0.35, 0.13) (4 valleys, 0.24 eV higher). Here k is in the reciprocal axes of the conventional cell. Valleys with a barrier of under 15 meV between them count as one.", "The undoped values hang on the gap, and the coefficient above all on the assumption that electrons and holes have the same relaxation time. At 900 K they hold only for a perfect crystal, since a real one's defects can outnumber so few carriers. At 300 and 600 K the gap is too wide for the sums to give them.", "The highest power factor is sought among the dopings of 10¹⁷ to 10²¹ per cm³ that give the coefficient the carriers' own sign, and leave the Fermi level within 0.5 eV of the gap. At 600 and 900 K it is still rising at one of those limits. At 300 and 600 K its coefficient is under 100 μV/K in size, so the carriers' own conduction of heat would leave a poor thermoelectric.", "The remaining notes are on the crystal's structure and ground state.", "The crystal lies 80 meV per atom above another structure of this formula, one from the Materials Project in space group P-3m1."]}, "run_times": {"this_property": ["r²SCAN+SOC single point with band energies, 3 runs (6 atoms, 72 k-points): from 10 s (bands at 98 k-points) to 20 s (bands at 302 k-points) on 16 vCPUs (AMD EPYC), summing to 46 s.", "BoltzTraP2, band interpolation and Boltzmann transport (6 atoms, 8 bands, 587 irreducible k-points): 9 s on 4 vCPUs (AMD EPYC).", "BoltzTraP2, band interpolation and search for valleys (6 atoms, 8 bands, 587 irreducible k-points): 6 s on 4 vCPUs (AMD EPYC).", "Together these used 13 vCPU-minutes."]}}